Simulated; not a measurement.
{"formula": "Mn2HfGe4O12", "space_group": "P4/nbm", "property": "magnetic ground state among collinear orders", "method": {"name": "r²SCAN+U (U = 1.7 eV on Mn)", "program": "dft", "known_error": "On oxides and halides with a U in our tests, it told rightly whether a magnet has a net moment or is an antiferromagnet in 158 of 184, missed measured ordered moments by 0.3 μB on average, and gave an order to 10 of 11 that really have none. Its competing phases and elements may have used any of our builds. Put on one zero, their energies agreed within 0.13 meV per atom in nine of ten, but about one magnetic run in fifty ended in another state."}, "notes": ["The moments are spins alone, and a site's is that within a sphere whose radius is about 0.4 of its atom's shortest bond.", "The values with spin–orbit coupling rest on a further run, with no atom moved and the spins started along c. All the others leave it out.", "In our tests on oxides of divalent Mn or Ni, the gap in r²SCAN with a U was mostly too narrow, by up to 1.8 eV."], "caution": "Some of these results are doubtful; see the notes after them.", "structure": {"origin_choice": 2, "cell": {"a": 9.665, "c": 4.861}, "sites": [["Mn", "4e", 0, 0, 0], ["Hf", "2a", 0.25, 0.25, 0], ["Ge", "8l", 0.5156, 0.25, 0.5], ["O", "8m", 0.126, 0.874, 0.337], ["O", "16n", 0.074, 0.1687, 0.2365]], "relaxed_in": "r²SCAN+U (U = 1.7 eV on Mn)", "starting_structure": "a guess, made by putting other elements into another crystal's structure, and relaxing or resizing it with learned potentials"}, "values": {"magnetic_order": "antiferromagnetic", "kind_of_order_is_decided_in_this_method": true, "net_moment_μB_per_formula_unit": 0.0, "site_moments_μB": {"Mn": [4.22, -4.22]}, "with_spin_orbit": {"sizes_of_spin_moments_μB": {"Mn": 4.22}}, "without_it_on_the_same_k_points": {"sizes_of_spin_moments_μB": {"Mn": 4.22}}, "list_of_orders": [{"order": "the ground state's order (spins opposed in all of the Mn–Mn pairs at 4.83 Å, none at 4.86 Å, none at 6.83 Å and all at 6.85 Å)", "energy_meV_per_magnetic_atom": -2.8}, {"order": "spins opposed in none of the Mn–Mn pairs at 4.83 Å, all at 4.86 Å, none at 6.83 Å and all at 6.85 Å", "energy_meV_per_magnetic_atom": -2.3}, {"order": "spins opposed in 3/4 of the Mn–Mn pairs at 4.83 Å, none at 4.86 Å, half at 6.83 Å and 3/4 at 6.85 Å", "energy_meV_per_magnetic_atom": -2.1}, {"order": "spins opposed in 1/4 of the Mn–Mn pairs at 4.83 Å, all at 4.86 Å, half at 6.83 Å and 3/4 at 6.85 Å", "energy_meV_per_magnetic_atom": -1.9}, {"order": "parallel spins", "energy_meV_per_magnetic_atom": 0}]}, "ground_state": {"method": "r²SCAN+U", "program": "dft", "energy_above_hull_meV_per_atom": 0}, "notes_on_the_results": {"notes": ["By their coarse meshes of k-points, the list's energies can be several meV off.", "Spins are opposed in all of the Mn–Mn pairs at 4.83 Å and in none at 4.86 Å. The spins form alternating (110) layers, 3.4 Å apart.", "This is the lowest state found from 15 collinear starts. The list's distances and energies, per Mn, are from rougher runs with fewer k-points, on the structure relaxed from parallel spins. With the full k-points, and relaxed only where that promised a gain, this state lies 2.8 meV per Mn below parallel spins. Relaxing this order promised next to no gain, so its structure is the one to which the parallel start relaxed. The list leaves out further states, from −1.5 up."]}}